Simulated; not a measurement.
{"formula": "Sr2MgGa4Sn3", "space_group": "P-4m2", "property": "electric field gradients and quadrupole couplings", "method": {"name": "r²SCAN", "program": "dft", "known_error": "In our tests on 74 crystals, 83 quadrupole couplings of various elements lay typically 10% from the measured ones, and within 25% four times in five, though small ones can be far off."}, "notes": ["The gradients are for atoms at rest. Vzz is the tensor's principal value of largest size. A coupling is the size of eQVzz/h, for the isotope's tabulated quadrupole moment Q (Stone, IAEA, INDC(NDS)-0833, 2021). A site's number counts its element's sites in the structure's order.", "Spin–orbit coupling is left out, which can move the gradients at and beside Sn. In our tests it moved some heavy elements' by next to nothing, and Bi's in Bi₂Se₃ by over half.", "The remaining notes are on the crystal's structure and ground state.", "r²SCAN puts grey tin, the reference for Sn, about 0.1 eV per atom too far below white tin, the metal (against the real difference in Mehl et al., arXiv:2010.07168). So a metal's formation energy can be about 0.1 eV too high for each Sn atom, as our fit to measured intermetallics also finds, with a wide scatter. That changes its energy above the hull only where elemental Sn is a competing phase."], "caution": "Some of these results are doubtful; see the notes after them.", "structure": {"cell": {"a": 4.856, "c": 10.891}, "sites": [["Sr", "2g", 0, 0.5, 0.2554], ["Mg", "1a", 0, 0, 0], ["Ga", "1c", 0.5, 0.5, 0.5], ["Ga", "1d", 0, 0, 0.5], ["Ga", "2g", 0, 0.5, 0.8715], ["Sn", "1b", 0.5, 0.5, 0], ["Sn", "2g", 0, 0.5, 0.6253]], "relaxed_in": "r²SCAN", "starting_structure": "a calculated one from the Alexandria database"}, "values": {"sites": {"Sr": {"Vzz_1e21_V_per_m2": -0.55, "asymmetry": 0.71, "isotope": "87Sr", "quadrupole_coupling_size_MHz": 4.06, "highest_NQR_line_MHz": 0.648}, "Mg": {"Vzz_1e21_V_per_m2": -0.8, "asymmetry": 0.0, "isotope": "25Mg", "quadrupole_coupling_size_MHz": 3.87, "highest_NQR_line_MHz": 1.16}, "Ga1": {"Vzz_1e21_V_per_m2": -3.35, "asymmetry": 0.0, "Vzz_axis": "along c", "isotope": "69Ga", "quadrupole_coupling_size_MHz": 13.8, "highest_NQR_line_MHz": 6.92}, "Ga2": {"Vzz_1e21_V_per_m2": -3.91, "asymmetry": 0.0, "Vzz_axis": "along c", "isotope": "69Ga", "quadrupole_coupling_size_MHz": 16.2, "highest_NQR_line_MHz": 8.08}, "Ga3": {"Vzz_1e21_V_per_m2": -6.23, "asymmetry": 0.8, "Vzz_axis": "at right angles to c", "isotope": "69Ga", "quadrupole_coupling_size_MHz": 25.8, "highest_NQR_line_MHz": 14.2}, "Sn1": {"Vzz_1e21_V_per_m2": -14.5, "asymmetry": 0.0}, "Sn2": {"Vzz_1e21_V_per_m2": -2.7, "asymmetry": 0.18}}}, "ground_state": {"method": "r²SCAN", "program": "dft", "energy_above_hull_meV_per_atom": 118, "magnetic_order": "none"}, "notes_on_the_results": {"notes": ["By Löwdin's projections, Ga1's p orbital along the axis of Vzz holds 0.77 electrons, and the two across it 0.62 each on average; Ga2's p orbital along the axis of Vzz holds 0.77 electrons, and the two across it 0.63 each on average; Ga3's p orbital along the axis of Vzz holds 1.12 electrons, and the two across it 0.75 each on average. These counts move charge from anions to cations, so they compare only between sites with like neighbours, and to about 0.03 electron. In our tests such counts followed large changes of a gradient, but not always those of about 10%.", "At Sr, Mg, Sn1 and Sn2, a coarser mesh of k-points may change the gradient by up to a quarter, or by 0.04 × 10²¹ V/m² where it is small.", "Where the asymmetry is near 1, Vzz's sign and axis say little."]}, "run_times": {"this_property": ["r²SCAN single point with electric field gradients, 2 runs (10 atoms): 19 s (726 k-points) and 33 s (1,568 k-points) on 16 vCPUs (Intel Xeon).", "r²SCAN single point (10 atoms, 384 k-points): 83 s on 4 vCPUs (Intel Xeon).", "Together these used 19 vCPU-minutes."]}}